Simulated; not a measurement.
{"formula": "AlAs", "space_group": "P4_2/mnm", "property": "elastic stiffness", "method": {"name": "r²SCAN, from the stresses under strains of about 1% with the atoms relaxed, at 0 K", "program": "dft", "known_error": "In our tests of r²SCAN on semiconductors and insulators without moments, the bulk modulus was typically 6% from the measured one (167 crystals), and the shear modulus 4%, mostly too high (57)."}, "notes": ["The constants are the independent ones, in Voigt's notation, with x along a and y in the plane of a and b.", "The first three moduli are a polycrystal's, as Hill's means of Reuss's and Voigt's bounds, and they give the sound speeds and the Debye temperature. The hydrostatic bulk modulus is a single crystal's, in the limit of zero pressure. The minimum conductivity is Cahill's estimate of what vibrations alone would carry in the same solid fully disordered, at high temperature, and isn't the crystal's.", "An elastically stable crystal can still have unstable vibrations.", "The remaining notes are on the crystal's structure and ground state.", "The gap in r²SCAN is typically 20 to 30% too narrow, by our tests."], "structure": {"cell": {"a": 6.894, "c": 4.034}, "sites": [["Al", "4f", 0.1722, 0.1722, 0], ["As", "4g", 0.1867, 0.8133, 0]], "relaxed_in": "r²SCAN", "starting_structure": "a calculated one from the Alexandria database"}, "values": {"bulk_modulus_GPa": 68.6, "shear_modulus_GPa": 29.7, "young_modulus_GPa": 77.8, "poisson_ratio": 0.31, "elastically_stable": true, "elastic_constants_GPa": {"C11": 91.1, "C12": 57.5, "C13": 45.5, "C33": 145, "C44": 34.2, "C66": 27.8}, "density_g_per_cm3": 3.53, "hydrostatic_bulk_modulus_GPa": 67.8, "bulk_modulus_bounds_GPa": [67.8, 69.4], "shear_modulus_bounds_GPa": [28.1, 31.2], "universal_anisotropy_index": 0.56, "bulk_over_shear_modulus": 2.31, "young_moduli_along_x_y_z_GPa": [52.5, 52.5, 117], "linear_compressibilities_along_x_y_z_per_TPa": [5.72, 5.72, 3.3], "longitudinal_sound_speed_km_per_s": 5.53, "transverse_sound_speed_km_per_s": 2.9, "mean_sound_speed_km_per_s": 3.24, "debye_temperature_K": 335, "minimum_lattice_thermal_conductivity_W_per_m_K": 0.76}, "measured": ["Measured on AlAs (sphalerite, F-43m): Debye temperature 417 K.", "Measured on AlAs (zincblende, F-43m): Poisson's ratio 0.26.", "Measured on AlAs (zincblende, F-43m): Poisson's ratio 0.3.", "Measured on AlAs (F-43m): Young's modulus 116 GPa.", "Measured on AlAs (zincblende, F-43m): bulk modulus 77 GPa.", "Measured on AlAs (cubic, F-43m): density 3.76 g/cm³ (300 K).", "Measured on AlAs (phase not stated): density 3760 kg/m³ (4 K).", "Measured on AlAs (zincblende, F-43m): density 3.76 g/cm³.", "Measured on AlAs (F-43m): longitudinal speed of sound 5.7 km/s (approximate, derived from GaAs/AlAs superlattice line frequencies with elastic model, along growth axis, Raman folded acoustic phonons).", "Measured on AlAs (F-43m): shear modulus 44 GPa.", "Measured on AlAs (F-43m): shear modulus 42.4 GPa."], "ground_state": {"method": "r²SCAN", "program": "dft", "energy_above_hull_meV_per_atom": 73, "magnetic_order": "none"}, "notes_on_the_results": {"notes": ["The remaining notes are on the crystal's structure and ground state.", "The crystal lies 73 meV per atom above another structure of this formula, a measured one (COD 1540257) in space group F-43m."]}, "run_times": {"this_property": ["r²SCAN relaxation in a fixed cell for the elastic constants (8 atoms, 90 k-points, 4 steps): 8 s on 16 vCPUs (AMD EPYC).", "r²SCAN relaxation in a fixed cell for the elastic constants, 4 runs (8 atoms, 90 k-points): from 7 s (1 step) to 22 s (5 steps) on 4 vCPUs (AMD EPYC), summing to 58 s.", "Together these used 6.0 vCPU-minutes."]}}